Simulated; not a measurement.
{"formula": "Sr3(BO3)As", "space_group": "P6_3/mmc", "property": "electronic permittivity and Born charges", "method": {"name": "HSE06 perturbation theory, with the ions held, on the structure from r²SCAN", "program": "dft", "known_error": "In our tests of HSE06 on 19 crystals without moments, the electronic permittivity was typically 2% from the measured one, and at worst 35% too low."}, "notes": ["The indices and the reflectance, at normal incidence, hold well below the gap and above the vibrations, and the polarisability is by Clausius and Mossotti's relation. A single permittivity is a mean over directions, and the single index and the reflectance follow from the mean electronic permittivity. The principal indices are listed lowest first, and the birefringence is their spread.", "Tensors have x along a and y in the plane of a and b, and a Born tensor is that of the atom at its site's listed position, with a row for each direction of the field. An element's sites are numbered in the structure's order.", "The structure's stability wasn't tested in HSE06.", "The remaining notes are on the crystal's structure and ground state.", "The gap in r²SCAN is typically 20 to 30% too narrow, by our tests."], "values": {"electronic_permittivity": 4.46, "refractive_index": 2.11, "principal_refractive_indices": [2.048, 2.144, 2.144], "birefringence": 0.096, "reflectance_below_the_gap": 0.128, "electronic_polarisability_Å3_per_formula_unit": 20.1, "electronic_permittivity_tensor": [[4.6, 0, 0], [0, 4.6, 0], [0, 0, 4.2]], "born_charges_e": [{"site": "Sr1", "mean": 2.38, "tensor": [[2.24, 0, 0], [0, 2.24, 0], [0, 0, 2.67]]}, {"site": "Sr2", "mean": 2.31}, {"site": "B", "mean": 2.3, "tensor": [[3.12, 0, 0], [0, 3.12, 0], [0, 0, 0.66]]}, {"site": "As", "mean": -2.62, "tensor": [[-2.71, 0, 0], [0, -2.71, 0], [0, 0, -2.42]]}, {"site": "O", "mean": -2.23, "tensor": [[-2.08, 0, 0], [0, -2.76, 0], [0, 0, -1.84]]}]}, "structure": {"cell": {"a": 5.282, "c": 12.999}, "sites": [["Sr", "2b", 0, 0, 0.25], ["Sr", "4f", "1/3", "2/3", 0.6037], ["B", "2c", "1/3", "2/3", 0.25], ["As", "2a", 0, 0, 0], ["O", "6h", 0.4841, 0.9682, 0.25]], "relaxed_in": "r²SCAN", "starting_structure": "a calculated one, made by putting other elements into a structure from the Materials Project or the Crystallography Open Database and relaxing it with the learned potential PET-OMat"}, "ground_state": {"method": "r²SCAN", "program": "dft", "energy_above_hull_meV_per_atom": 0, "magnetic_order": "none"}, "run_times": {"this_property": ["HSE06 single point (16 atoms, 32 k-points): 17 s on 16 vCPUs (AMD EPYC).", "HSE06 DFPT permittivity and Born charges with their ground state (16 atoms, 32 k-points, further k-points of its own for the field's response): 97 s on 32 vCPUs (AMD EPYC).", "Together these used 56 vCPU-minutes."]}}